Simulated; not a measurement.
{"reaction": "Ge(vinyl)4 → GeH(vinyl)3 + C2H2", "what": "β-Hydride elimination from vinyl in tetravinylgermane, in the gas", "ligands": {"vinyl": "vinyl"}, "about": "Each species is calculated as one uncharged molecule in vacuum, in its lowest form found, whatever its form in a real solid, liquid or vapour. Molecules are chosen to fill series, and some have never been made.", "series": ["β-Hydride elimination from vinyl in M(vinyl)4, in the gas", "β-Hydride elimination from X in GeX4, in the gas", "β-Hydride elimination from vinyl in Ge(vinyl)Z3, in the gas"], "method": {"program": "The DFT code, in Gaussian basis sets, with all electrons and scalar relativity (X2C).", "structures": "Shapes, conformers and spins were searched with the learned potential OrbMol-v2. The lowest few of each spin were then relaxed in PBE0-D3(BJ), which also gave the harmonic vibrations. That used x2c-TZVPPall on C and H, and the energies' basis on other atoms.", "energies": "Single points on those structures, each with a search for lower electronic states, in x2c-TZVPPall (quadruple zeta from K on) with added diffuse functions, and with no counterpoise correction. Open shells are unrestricted, and so is a singlet where that lowers it. Each species has the spin that is lowest in ωB97M-V, which is the main method. ωB97M(2) is a double hybrid.", "CCSD(T)": "On restricted Hartree–Fock orbitals, in x2c-TZVPPall, plus MP2's change on going to x2c-QZVPPall with added diffuse functions. Hf to Hg instead have cc-pwCVTZ-PP and cc-pwCVQZ-PP, with core potentials. The valence is correlated, with any shells just under it, and the rest is frozen. It isn't extrapolated to a complete basis.", "thermal_terms": "An ideal gas at 1 bar, of rigid rotors with PBE0-D3(BJ)'s unscaled harmonic vibrations. The entropy of modes under about 100 cm⁻¹ is damped by Grimme's formula. Only one conformer counts, so entropies and free energies of floppy molecules are rough. All the methods share these terms, and the spin–orbit shift.", "charges_and_bond_orders": "Intrinsic charges and spin populations come from the DFT code's own form of intrinsic atomic orbitals, and bond orders are Wiberg–Mayer indices in similar orbitals.", "spin_orbit_coupling": "Only degenerate radicals' first-order lowering is counted, from their PBE0 orbitals, or for a free atom from the DFT code's built-in PBE atom."}, "check_against_measurements": "This kind of step is unchecked, as the check had no such case. On 16 measured enthalpies of reductive elimination (of H2, CH4, SiH4 or a halogen, mostly from groups 13 and 14), ωB97M-V is off by a mean of 11 kJ/mol (3.7%), and passes the marks that were set beforehand.", "check_of_the_search": "Of 139 random reactions that were searched again, with 2.5 times the effort and other random starts, 0 of 263 species and 2 of 32 saddles came out over 4 kJ/mol lower. The largest fall in a barrier was 41 kJ/mol (13%). The reaction enthalpies moved by a mean of 0.1 kJ/mol (0.04%). That leaves out 1 whose repeat hadn't ended.", "products_less_reactants": {"enthalpy_at_298_K_kJ_per_mol": {"ωB97M-V": 166.5, "PBE0-D3(BJ)": 185.7, "r²SCAN-D4": 175.9, "ωB97M(2)": 164.1, "CCSD(T)": 163.1}, "agreement": "The 5 values agree on its sign. They span 23 kJ/mol, or 14% of ωB97M-V's.", "its_parts_kJ_per_mol": {"ωB97M-V electronic energy": 183.2, "spin–orbit shift": 0.0, "PBE0-D3(BJ) zero-point energy": -19.1, "heating to 298 K": 2.3}, "PBE0-D3(BJ)_entropy_at_298_K_J_per_mol_K": 137, "ωB97M-V_Gibbs_energy_at_1_bar_kJ_per_mol": {"298 K": 126, "500 K": 96, "700 K": 67}, "D3(BJ)_dispersion's_part_of_PBE0's_value_kJ_per_mol": 10.9}, "barrier": {"path": "One step, in the reactant's spin, in which a hydrogen moves from the ligand's β carbon to the centre, through a four-membered ring. No other mechanism was searched, and one may be faster.", "search": "It's the lowest found in 144 tries with the learned potential OrbMol-v2, refined in PBE0-D3(BJ). Only the potential's own saddle, which lies close by, was followed downhill to both sides.", "check_against_measurements": "This reaction counts as unchecked, as the check had too few cases like it. A check on 9 measured activation energies (of β-hydride elimination from alkyls of B, Al and Ga, and of the decay of SiH4, Si2H6 and GeH4) missed its marks, as only 5 gave a saddle in PBE0. With ωB97M-V added for such saddles, 9 of the same cases give one, and ωB97M-V is off by a mean of 10 kJ/mol (6.3%), and most on Si2H6, whose saddle lies under its products. Its changes between like molecules are 83% off, and too few are clear for a verdict.", "from_the_separate_reactants_to_the_saddle_without_tunnelling": {"enthalpy_at_298_K_kJ_per_mol": {"ωB97M-V": 363.6, "PBE0-D3(BJ)": 351.0, "r²SCAN-D4": 334.5, "ωB97M(2)": 370.0, "CCSD(T)": 370.5}, "agreement": "The 5 values agree on its sign. They span 36 kJ/mol, or 10% of ωB97M-V's.", "its_parts_kJ_per_mol": {"ωB97M-V electronic energy": 381.2, "spin–orbit shift": 0.0, "PBE0-D3(BJ) zero-point energy": -17.7, "heating to 298 K": 0.0}, "PBE0-D3(BJ)_entropy_at_298_K_J_per_mol_K": 1, "ωB97M-V_Gibbs_energy_at_1_bar_kJ_per_mol": {"298 K": 363, "500 K": 363, "700 K": 362}, "D3(BJ)_dispersion's_part_of_PBE0's_value_kJ_per_mol": 0.4}, "saddle_in_PBE0-D3(BJ)": {"imaginary_wavenumber_cm⁻¹": 362, "breaking": [{"bond": "C–H", "length_Å": 1.239, "order": 0.6}, {"bond": "Ge–C", "length_Å": 3.12, "order": 0.17}], "forming": [{"bond": "Ge–H", "length_Å": 1.765, "order": 0.32}], "moving_hydrogen's_intrinsic_charge_e": 0.09, "centre's_intrinsic_charge_e": 0.97, "atoms_Å": "Ge 0.000 0.000 0.000; C -0.227 -1.946 2.105; C -0.027 -1.726 0.812; H -0.208 -2.952 2.513; H -0.426 -1.148 2.815; H 0.139 -2.532 0.097; C 0.672 -0.876 -2.303; C 0.189 -2.071 -2.326; H 1.163 -0.480 -1.237; H 0.828 -0.020 -2.953; H -0.063 -2.548 -3.271; C -2.005 1.957 -0.578; C -1.603 0.707 -0.774; H -1.447 2.657 0.036; H -2.920 2.337 -1.022; H -2.180 0.030 -1.395; C 1.828 1.027 1.955; C 1.000 1.337 0.962; H 1.965 0.002 2.285; H 2.403 1.785 2.477; H 0.904 2.375 0.654"}}, "rates": {"method": "Transition-state theory for this one path, with no tunnelling or recrossing. It's capped where the step or its reverse would outrun the collisions of hard spheres 5 Å across. It's the forward rate alone, in the high-pressure limit, so a small molecule at a reactor's pressure can be far slower, and a surface far faster. The rates aren't checked against measurements, and an error of 10 kJ/mol changes one 8-fold at 300 °C. The methods share their entropies, whose error can be tenfold too, and isn't in the spread.", "200 °C": {"log10_of_the_rate_per_s": {"ωB97M-V": -27.1, "PBE0-D3(BJ)": -25.7, "r²SCAN-D4": -23.9, "ωB97M(2)": -27.8, "CCSD(T)": -27.8}, "spread_across_methods_in_powers_of_ten": 4.0, "in_ωB97M-V": {"set_by": "the saddle", "ΔH_kJ_per_mol": 364, "log10_of_the_prefactor_of_exp(−ΔH/RT)_per_s": 13.1}}, "300 °C": {"log10_of_the_rate_per_s": {"ωB97M-V": -20.0, "PBE0-D3(BJ)": -18.8, "r²SCAN-D4": -17.3, "ωB97M(2)": -20.6, "CCSD(T)": -20.6}, "spread_across_methods_in_powers_of_ten": 3.3, "in_ωB97M-V": {"set_by": "the saddle", "ΔH_kJ_per_mol": 364, "log10_of_the_prefactor_of_exp(−ΔH/RT)_per_s": 13.2}}, "400 °C": {"log10_of_the_rate_per_s": {"ωB97M-V": -15.0, "PBE0-D3(BJ)": -14.0, "r²SCAN-D4": -12.7, "ωB97M(2)": -15.5, "CCSD(T)": -15.5}, "spread_across_methods_in_powers_of_ten": 2.8, "in_ωB97M-V": {"set_by": "the saddle", "ΔH_kJ_per_mol": 364, "log10_of_the_prefactor_of_exp(−ΔH/RT)_per_s": 13.3}}}, "species": [{"species": "Ge(vinyl)4", "name": "tetravinylgermane", "formula": "C8H12Ge", "spin": "singlet", "starts_relaxed": {"by the learned potential": 48, "by DFT, until clearly higher": 2}, "in_PBE0-D3(BJ)": {"bonds_to_the_centre": [{"ligand": "vinyl", "count": 4, "distances_Å": {"Ge–C": 1.938}, "bond_order": 0.89, "relaxed_force_constant_N_per_m": 266, "ligand's_intrinsic_charge_e": -0.24}], "angles_degrees": {"C–Ge–C": [109, 110]}, "centre's_charge_e": {"intrinsic": 0.96, "Bader": 1.65}, "dipole_moment_D": 0.17, "highest_filled_level_eV": -7.58, "orbital_gap_eV": 7.02, "zero_point_energy_kJ_per_mol": 445.2, "entropy_at_298_K_J_per_mol_K": 464, "strongest_harmonic_infrared_bands_[cm⁻¹,km/mol]": [[539, 50], [571, 66], [609, 105], [996, 72], [3123, 71]], "atoms_Å": "Ge 0.000 0.000 0.000; C 0.291 -1.942 2.112; C -0.383 -1.603 1.019; H 0.067 -2.848 2.669; H 1.098 -1.327 2.498; H -1.182 -2.254 0.672; C 1.574 -1.676 -1.744; C 0.990 -0.494 -1.593; H 1.521 -2.439 -0.973; H 2.129 -1.935 -2.641; H 1.066 0.241 -2.392; C -1.847 2.183 -0.386; C -1.654 0.875 -0.503; H -1.080 2.841 0.011; H -2.778 2.658 -0.683; H -2.456 0.262 -0.909; C 2.349 1.444 0.839; C 1.063 1.212 1.073; H 2.873 0.968 0.016; H 2.936 2.116 1.459; H 0.582 1.707 1.913"}}, {"species": "GeH(vinyl)3", "name": "trivinylgermane", "formula": "C6H10Ge", "spin": "singlet", "starts_relaxed": {"by the learned potential": 48, "by DFT, until clearly higher": 3}, "in_PBE0-D3(BJ)": {"bonds_to_the_centre": [{"ligand": "H", "count": 1, "distances_Å": {"Ge–H": 1.535}, "bond_order": 0.93, "relaxed_force_constant_N_per_m": 258, "ligand's_intrinsic_charge_e": -0.1}, {"ligand": "vinyl", "count": 3, "distances_Å": {"Ge–C": 1.937}, "bond_order": 0.91, "relaxed_force_constant_N_per_m": 268, "ligand's_intrinsic_charge_e": -0.23}], "angles_degrees": {"C–Ge–C": [109], "C–Ge–H": [109, 110]}, "centre's_charge_e": {"intrinsic": 0.81, "Bader": 1.58}, "dipole_moment_D": 0.61, "highest_filled_level_eV": -7.72, "orbital_gap_eV": 7.36, "zero_point_energy_kJ_per_mol": 354.8, "entropy_at_298_K_J_per_mol_K": 401, "strongest_harmonic_infrared_bands_[cm⁻¹,km/mol]": [[510, 41], [740, 185], [999, 76], [2111, 166], [3124, 46]], "atoms_Å": "Ge 0.000 0.000 0.000; H 1.079 0.988 0.467; C 0.537 -2.610 -1.091; C 0.748 -1.785 -0.073; H -0.062 -2.316 -1.948; H 0.954 -3.613 -1.116; H 1.355 -2.123 0.763; C -1.913 0.546 -2.082; C -0.626 0.511 -1.760; H -2.251 0.826 -3.076; H -2.687 0.298 -1.362; H 0.114 0.767 -2.514; C -2.068 -1.079 1.689; C -1.483 0.028 1.245; H -2.905 -1.050 2.380; H -1.731 -2.064 1.380; H -1.855 0.993 1.581"}}, {"species": "C2H2", "name": "acetylene", "formula": "C2H2", "smiles": "C#C", "spin": "singlet"}], "run_times": ["search over shapes, conformers and spins, with the learned potential OrbMol-v2, 3 runs (4 to 21 atoms): 14 to 307 s each on 4 vCPUs (AMD EPYC).", "PBE0-D3(BJ) relaxations and vibrations, in the DFT code, 2 runs (17 to 21 atoms): 196 to 230 s each on 8 vCPUs (AMD EPYC).", "single points in four functionals, with PBE0's charges and bond orders, in the DFT code, 3 runs (17 to 21 atoms): 98 to 188 s each on 8 vCPUs (AMD EPYC, Intel Xeon).", "PBE0-D3(BJ) relaxations and vibrations, in the DFT code (4 atoms): 8 s on 4 vCPUs (AMD EPYC).", "single points in four functionals, with PBE0's charges and bond orders, in the DFT code (4 atoms): 18 s on 4 vCPUs (AMD EPYC).", "CCSD(T) in a triple-zeta basis, and MP2 in a quadruple-zeta one, in the DFT code, 2 runs (21 atoms): 332 to 407 s each on 32 vCPUs (Intel Xeon).", "CCSD(T) in a triple-zeta basis, and MP2 in a quadruple-zeta one, in the DFT code (17 atoms): 213 s on 16 vCPUs (AMD EPYC).", "CCSD(T) in a triple-zeta basis, and MP2 in a quadruple-zeta one, in the DFT code (4 atoms): 8 s on 4 vCPUs (AMD EPYC).", "search for the saddle point, with the learned potential OrbMol-v2, 2 runs (21 atoms): 1,120 to 1,906 s each on 4 vCPUs (AMD EPYC).", "PBE0-D3(BJ) saddle search and vibrations, in the DFT code (21 atoms): 132 s on 8 vCPUs (AMD EPYC)."]}